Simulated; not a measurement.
{"formula": "VFe5Si2", "space_group": "R-3m", "property": "magnetic moments under pressure", "method": {"name": "r²SCAN, from cells of slightly less and more volume with the shape and atoms relaxed, at 0 K", "program": "dft", "known_error": "In our tests of r²SCAN on three strongly magnetic metals, the net moment's fall with pressure was within 12% of the measured one in two of them, but three times too small in YFe₂, and in 29 crystals whose d ln m/d ln V was 1 or more, another meta-GGA found no magnetic order in half, and typically differed by a factor of two in the rest."}, "notes": ["The remaining notes are on the crystal's structure and ground state.", "r²SCAN puts the magnetic metals Cr, Fe and Co too low in energy beside many of their compounds, so one that has been made can seem unstable, most of all where that element is among its competing phases.", "r²SCAN can give a metal moments that are too large, or that the real one lacks, and can choose the wrong order."], "caution": "Some of these results are doubtful; see the notes after them.", "values": {"log_moment_slope_with_log_volume": null, "hydrostatic_bulk_modulus_GPa": null}, "structure": {"cell": {"a": 3.947, "c": 19.286}, "sites": [["V", "3a", 0, 0, 0], ["Fe", "3b", 0, 0, 0.5], ["Fe", "6c", 0, 0, 0.1232], ["Fe", "6c", 0, 0, 0.3734], ["Si", "6c", 0, 0, 0.249]], "relaxed_in": "r²SCAN", "starting_structure": "a guess, made by putting other elements into another crystal's structure, and relaxing or resizing it with learned potentials"}, "ground_state": {"method": "r²SCAN", "program": "dft", "energy_above_hull_meV_per_atom": 29, "magnetic_order": "antiferromagnetic"}, "notes_on_the_results": {"notes": ["Under pressure the cell has a strain that costs next to nothing, so no slope is given.", "Its elastic constants didn't settle whether the structure is mechanically stable, and these results are for it with its symmetry kept."]}, "run_times": {"this_property": ["r²SCAN relaxation in a fixed cell, 3 runs (16 atoms, 675 k-points, spin-polarised): from 30 s (1 step) to 85 s (5 steps) on 16 vCPUs (AMD EPYC), summing to 2.8 min."]}}